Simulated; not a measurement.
{"formula": "CeScO3", "space_group": "Pnma", "property": "orbital make-up of the electronic states", "method": {"name": "r²SCAN+U (U = 1 eV on Ce), with Löwdin's projections of the states", "program": "dft", "known_error": "We haven't tested it with a U on an f shell, and without a U another choice of orbitals often changes a share by 10 to 60% of itself, and typically moves a centre by 0.1 eV, or by 0.3 for an early metal's d and 0.7 for a metal's p."}, "notes": ["The DFT code projects the states on free atoms' orbitals, made orthogonal by Löwdin's method, and our own script averages over energy, so counts and shares are approximate.", "A shell's centre is the mean energy of the middle 80% of its filled states, over all its element's atoms, and its marks are the means around their 10% and 90% points. Its count includes its share of the bonds, so a formally empty shell has one too.", "What a shell has below the lowest energy that is counted, as in the 2s bands of N, O and F, is left out, so its count can be short.", "Energies are from the valence-band top, and states are counted down to −12 eV. A shell may have gaps between its marks, so its centre is a mean and needn't be a level. Weight in a distant band can pull a mark far out, and the centre too.", "The U lowers the filled states of the shell that it acts on and raises the empty ones, so these figures depend on its size.", "The shares of the highest filled and the lowest empty state are means over any states that are degenerate with them. Those within 0.3 eV can differ, since a flatter band nearby can outweigh that state.", "Most metals' empty p shells aren't projected on, so their neighbours' counts and shares take in part of that weight.", "The d shells of Ce and Sc are wide enough to take in part of the neighbours' states, so their weight in the filled states can be too high.", "These states are calculated without spin–orbit coupling, which would split Ce 4f.", "The remaining notes are on the crystal's structure and ground state.", "In our tests on UO₂, CeO₂ and CeF₃, the gap in r²SCAN+U was about 1 to 3 eV too narrow (against the measured gaps in Chen and Kaltsoyannis, J. Phys. Chem. C 126, 11426, 2022; Lukens et al., Chemical Science, 2023; and Itoh et al., Journal of Luminescence, 2009).", "r²SCAN+U can choose the wrong magnetic order, or give one to a crystal that really has none."], "caution": "The crystal's structure or ground state is in some doubt; see the notes after the results.", "structure": {"cell": {"a": 5.808, "b": 8.049, "c": 5.626}, "sites": [["Ce", "4c", 0.0527, 0.25, 0.4877], ["Sc", "4a", 0, 0, 0], ["O", "4c", 0.4623, 0.25, 0.6045], ["O", "8d", 0.201, 0.5546, 0.6999]], "relaxed_in": "r²SCAN+U (U = 1 eV on Ce)", "starting_structure": "a calculated one from the Materials Project"}, "values": {"filled_shells": {"Ce 5d": {"electrons_per_atom": 1.2, "centre_eV": -4.71, "lower_mark_eV": -5.7, "upper_mark_eV": -3.5}, "Ce 4f": {"electrons_per_atom": 1.2, "centre_eV": -0.37, "lower_mark_eV": -3.7, "upper_mark_eV": 0.0}, "Sc 3d": {"electrons_per_atom": 1.2, "centre_eV": -4.69, "lower_mark_eV": -5.6, "upper_mark_eV": -3.5}, "O 2p": {"electrons_per_atom": 4.9, "centre_eV": -4.13, "lower_mark_eV": -5.4, "upper_mark_eV": -3.0}}, "shares_within_0.3_eV_of_the_valence_band_top_percent": {"Ce 4f": 96, "O 2p": 2, "Sc 3d": 1}, "shares_within_0.3_eV_of_the_conduction_band_bottom_percent": {"Ce 4f": 93, "Sc 3d": 4, "Ce 5d": 2, "O 2p": 1}, "shares_of_the_highest_filled_state_percent": {"Ce 4f": 98, "O 2p": 2}, "shares_of_the_lowest_empty_state_percent": {"Ce 4f": 86, "Sc 3d": 8, "Ce 5d": 4, "O 2p": 1}}, "ground_state": {"method": "r²SCAN+U", "program": "dft", "energy_above_hull_meV_per_atom": 0, "magnetic_order": "antiferromagnetic", "kind_of_order_is_decided_in_this_method": false}, "notes_on_the_results": {"notes": ["The remaining notes are on the crystal's structure and ground state.", "Learned potentials relaxed some other structures of this formula and put them higher, and DFT didn't calculate them, so one may still be lower.", "The magnetic order is undecided, since the lowest states are too close to rank with confidence.", "The gap depends on the order: in r²SCAN+U and on the same k-points, another state, with a net moment of 0.5 μB per formula unit, has a gap that is 0.16 eV narrower.", "The electrons with a U may settle in several states, and this is the lowest that a search found in this cell."]}, "run_times": {"this_property": ["r²SCAN+U single point with density of states (20 atoms, 75 k-points, 700-point k-mesh for the density of states, spin-polarised): 2.4 min on 16 vCPUs (AMD EPYC)."]}}